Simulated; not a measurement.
{"formula": "LaY2N3", "space_group": "C2/m", "property": "relaxed structure and formation energy", "method": {"name": "r²SCAN", "program": "dft", "known_error": "On compounds other than oxides and halides in our tests, it missed measured formation enthalpies by 0.06 eV per atom and volumes by 1.6% on average. Its competing phases and elements may have used any of our builds. Put on one zero, their energies agreed within 0.13 meV per atom in nine of ten, but about one magnetic run in fifty ended in another state."}, "notes": ["A learned potential took the relaxation's first steps, and DFT finished it. No distortion of lower symmetry was looked for, except any that an order of spins or orbitals brings, so the crystal may be unstable against one.", "The hull is built from a list of measured and predicted phases of these elements, in the same method. Most of those were relaxed by a learned potential and then loosely by DFT, which in a few left the potential's cell as it was.", "In our tests the cohesive energies of 22 transition metals missed by 0.4 eV per atom on average, and a compound carries its elements' errors in proportion.", "A label such as Y1 counts that element's sites, in the structure's order.", "The formation energy is relative to double hcp La, hcp Y (ferromagnetic in r²SCAN, unlike the real metal; the moments lower that metal by about 40 meV per Y atom) and N₂ molecules.", "Our list of phases has no other structure of this formula, so none was compared."], "caution": "Some of these results are doubtful; see the notes after them.", "structure": {"cell": {"a": 6.165, "b": 10.684, "c": 6.171, "beta": 109.42}, "sites": [["La", "4g", 0, 0.3328, 0], ["Y", "2a", 0, 0, 0], ["Y", "2d", 0, 0.5, 0.5], ["Y", "4h", 0, 0.1636, 0.5], ["N", "4i", 0.2358, 0, 0.7407], ["N", "8j", 0.2478, 0.161, 0.2603]], "relaxed_in": "r²SCAN", "before_relaxation": {"source": "a calculated one from the Alexandria database", "space_group": "C2/m", "cell": {"a": 6.185, "b": 10.717, "c": 6.192, "beta": 109.42}, "sites": [["La", "4g", 0, 0.3329, 0], ["Y", "2a", 0, 0, 0], ["Y", "2d", 0, 0.5, 0.5], ["Y", "4h", 0, 0.1639, 0.5], ["N", "4i", 0.2372, 0, 0.7411], ["N", "8j", 0.248, 0.1617, 0.2592]]}}, "values": {"formation_energy_eV_per_atom": -1.766, "energy_above_hull_meV_per_atom": 50, "cohesive_energy_eV_per_atom": 6.19, "band_gap_eV": 0.61, "gap_is_direct": false, "least_direct_gap_eV": 0.67, "density_g_per_cm3": 6.22, "volume_Å3_per_atom": 15.97, "magnetic_order": "none", "dimensions_of_bonding": 3, "is_polar": false, "nearest_neighbours_Å": {"Y–N": 2.44, "La–N": 2.58}, "neighbours": {"La": "6 N at 2.58 Å, 3 La (2 at 3.55 and 1 at 3.57 Å) and 9 Y (5 at 3.56, 2 at 3.57 and 2 at 3.58 Å) [LaN₆ octahedron]", "Y1": "6 N (2 at 2.49 and 4 at 2.50 Å), 6 Y (4 at 3.55 and 2 at 3.56 Å) and 6 La at 3.56 Å [YN₆ octahedron]", "Y2": "6 N (4 at 2.46 and 2 at 2.54 Å), 8 Y (4 at 3.54, 2 at 3.56 and 2 at 3.59 Å) and 4 La at 3.57 Å [YN₆ octahedron]", "Y3": "6 N (2 at 2.44, 2 at 2.45 and 2 at 2.57 Å), 8 Y at 3.50 to 3.59 Å and 4 La (2 at 3.56 and 2 at 3.58 Å) [YN₆ octahedron, angles 86 to 93°]", "N1": "4 Y (2 at 2.44, 1 at 2.49 and 1 at 2.54 Å) and 2 La at 2.58 Å", "N2": "4 Y at 2.45 to 2.57 Å and 2 La at 2.58 Å"}, "lowest_mixture_of_other_formulas": [{"formula": "YN", "space_group": "Fm-3m", "share_of_atoms": 0.667, "formation_energy_eV_per_atom": -1.959, "structure_is_from": "the Materials Project"}, {"formula": "LaN", "space_group": "I4mm", "share_of_atoms": 0.333, "formation_energy_eV_per_atom": -1.531, "structure_is_from": "our own calculations"}], "energy_above_that_mixture_meV_per_atom": 50}, "notes_on_the_results": {"notes": ["With a gap as narrow as this crystal's, r²SCAN can put the wrong valley lowest, as it does in Ge.", "Through its 6 N, La shares edges with 3 La and 9 Y, and corners with 6 Y. Through its 6 N, Y1 shares edges with 6 La and 6 Y, and corners with 6 Y (Y–N–Y 176°). Through their 6 N, Y2 and Y3 each share edges with 4 La and 8 Y, and corners with 4 La and 2 Y (Y–N–Y 176°).", "The LaN in the mixture lies 12 meV per atom below a measured form, which is in space group Fm-3m (COD 1537959).", "No moments survive from a start with parallel spins.", "The band gap is indirect, from Γ to the zone-boundary point k = (0, 1, 0). The least direct gap lies at the zone-boundary point k = (0.5, 0.5, −0.5). Here k is in the reciprocal axes of the conventional cell.", "At its size, the gap in r²SCAN is typically 20 to 40% too narrow, by our tests, and can be under half the real one."]}, "run_times": {"relaxation_and_ground_state": ["The learned potential PET-MAD, first guess at the structure, which DFT may not use (12 atoms): 15 s on 4 vCPUs (AMD EPYC).", "r²SCAN single point, 3 runs (12 atoms): from 12 s (60 k-points, spin-polarised) to 23 s (6×6×6 k-mesh) on 4 vCPUs (AMD EPYC), summing to 52 s.", "r²SCAN relaxation (12 atoms, 96 k-points, 5 steps): 8 s on 16 vCPUs (AMD EPYC).", "r²SCAN single point with band energies (12 atoms, 5×5×5 k-mesh, bands at 189 k-points): 13 s on 16 vCPUs (AMD EPYC).", "r²SCAN single point with band energies (12 atoms, 5×5×5 k-mesh, bands at 21 k-points): 16 s on 4 vCPUs (AMD EPYC).", "Together these used 11 vCPU-minutes."]}}